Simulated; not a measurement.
{"formula": "Co2P", "space_group": "Pnma", "property": "altermagnetism and spin splitting", "method": {"name": "r²SCAN", "program": "dft", "known_error": "Its classing of a given order agreed with a second analysis for all 137 antiferromagnets in our tests, so it is as sure as the calculated order and structure."}, "notes": ["The remaining notes are on the crystal's structure and ground state.", "A real form can lie above another if it is made at high pressure or temperature. DFT can also misrank two forms, as r²SCAN puts rutile above anatase, and hcp Co above bcc.", "r²SCAN puts the magnetic metals Cr, Fe and Co too low in energy beside many of their compounds, so one that has been made can seem unstable, most of all where that element is among its competing phases.", "r²SCAN can give a metal moments that are too large, or that the real one lacks, and can choose the wrong order."], "caution": "Some of these results are doubtful; see the notes after them.", "values": {"is_altermagnet": false, "largest_spin_moment_within_a_sphere_μB": 1.23, "best_other_order_less_best_altermagnet_meV_per_magnetic_atom": -0.6}, "structure": {"cell": {"a": 5.737, "b": 3.455, "c": 6.435}, "sites": [["Co", "4c", 0.0374, 0.25, 0.1673], ["Co", "4c", 0.1397, 0.25, 0.5656], ["P", "4c", 0.2597, 0.25, 0.878]], "relaxed_in": "r²SCAN", "starting_structure": "a measured one from the Crystallography Open Database"}, "ground_state": {"method": "r²SCAN", "program": "dft", "energy_above_hull_meV_per_atom": 50, "magnetic_order": "antiferromagnetic"}, "notes_on_the_results": {"notes": ["In the calculated order, spins are opposed in all of the Co1–Co1 pairs at 2.79 Å and in half at 3.06 Å. An element's sites are numbered as they come in the structure. The real crystal's pattern can be another.", "It isn't an altermagnet, since a translation takes one spin's atoms to the other's, which makes the two spins' bands the same at every k-point. Of the orders that were searched, the best altermagnet lies within 4 meV per magnetic atom of it, which is too close to rank. That compares the best order of each sort on the structure and k-points of the search's rougher runs, and so leaves out what each gains by relaxing.", "The remaining notes are on the crystal's structure and ground state.", "The crystal lies 50 meV per atom above another structure of this formula, one built by analogy with a form of Rh₂P, in space group Fm-3m.", "In its magnetic order, a distortion shifts atoms by up to 0.01 Å, which is averaged out in the structure that is given."]}}